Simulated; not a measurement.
{"formula": "Ti2PdSi2", "space_group": "C2/m", "property": "band gap", "method": {"name": "HSE06, without phonons or spin–orbit coupling", "program": "dft", "known_error": "In our tests HSE06 closed several narrow gaps, of up to 0.3 eV, and an optical one of 0.75 eV. A zero can also be false where the real crystal has a lower symmetry."}, "values": {"band_gap_eV": 0.0}, "structure": {"cell": {"a": 9.923, "b": 3.798, "c": 9.044, "beta": 118.2}, "sites": [["Ti", "4i", 0.0155, 0, 0.1859], ["Ti", "4i", 0.1895, 0, 0.5966], ["Pd", "4i", 0.2856, 0, 0.1391], ["Si", "4i", 0.3698, 0, 0.9249], ["Si", "4i", 0.4678, 0, 0.6116]], "relaxed_in": "r²SCAN", "starting_structure": "a calculated one from the Alexandria database"}, "ground_state": {"method": "r²SCAN", "program": "dft", "energy_above_hull_meV_per_atom": 76, "band_gap_eV": 0.0, "magnetic_order": "none"}, "notes_on_the_results": {"notes": ["The remaining notes are on the crystal's structure and ground state.", "Another structure of this formula, one from Alexandria in space group P4/mbm, lies 43 meV per atom below the crystal."]}, "run_times": {"this_property": ["HSE06 single point with band energies (10 atoms, 108 k-points, bands at 11 k-points): 33 s on 16 vCPUs (Intel Xeon)."]}}